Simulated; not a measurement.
{"formula": "CsMnS2", "space_group": "C2/c", "property": "refractive index and optical absorption", "method": {"name": "r²SCAN+rVV10 by independent particles, moved to HSE06's gap, without excitons, local fields, phonons or spin–orbit coupling", "program": "dft", "known_error": "We have no test on magnets, and in our tests on 54 other crystals with direct gaps over 1.2 eV, it missed the refractive index measured below the gap by 3% on average."}, "notes": ["HSE06 can hold up moments and open a false gap in a compound that is really a metal, as many with one d electron or a mixed valence are.", "The onsets share the error of HSE06's gap. In our tests on 44 magnetic insulators of 3d metals, HSE06 missed the measured gap, mostly an edge of absorption, by 0.7 eV on average, and was usually too wide.", "The remaining notes are on the crystal's structure and ground state.", "Without a U, the gap in r²SCAN+rVV10 of a compound with moments on an open d shell can be several times too narrow.", "r²SCAN+rVV10 can choose the wrong magnetic order, or give one to a crystal that really has none."], "caution": "Some of these results are doubtful; see the notes after them.", "structure": {"cell": {"a": 7.687, "b": 11.629, "c": 5.771, "beta": 111.24}, "sites": [["Cs", "4e", 0, 0.1543, 0.25], ["Mn", "4e", 0, 0.505, 0.25], ["S", "8f", 0.1997, 0.4169, 0.1026]], "relaxed_in": "r²SCAN+rVV10", "starting_structure": "a calculated one, made by putting other elements into a structure from the Materials Project or the Crystallography Open Database and relaxing it with the learned potential PET-OMat"}, "values": {"refractive_index_at_long_wavelengths": 2.22, "electronic_permittivity": 4.92, "refractive_index_at_589_nm": 2.2, "refractive_index_at_589_nm_by_polarisation": {"along b": 1.89, "nearly perpendicular to the bc plane": 2.27, "at 9° from c": 2.41}, "birefringence_at_long_wavelengths": 0.419, "birefringence_at_589_nm": 0.527, "abbe_number": null, "onset_of_direct_absorption_at_1_per_μm_eV": 1.42, "onset_above_band_gap_eV": 0.21, "onset_of_direct_absorption_at_10_per_μm_eV": 3.07, "direct_absorption_at_589_nm_per_μm": 2.1, "efficiency_of_an_ideal_solar_cell_0.5_μm_thick_by_direct_absorption_percent": 26.2}, "ground_state": {"method": "r²SCAN+rVV10", "program": "dft", "energy_above_hull_meV_per_atom": 39, "magnetic_order": "antiferromagnetic"}, "notes_on_the_results": {"notes": ["Every transition is moved up by 0.78 eV, which makes the least direct gap 1.34 eV, as in HSE06. The band gap in HSE06 is 1.21 eV, and without phonons nothing is absorbed between the two.", "The transition across r²SCAN+rVV10's least direct gap is forbidden or nearly so: its Kane energy 2|p|²/m is under 0.01 eV. The first transition at that point whose mean Kane energy is 1 eV or more lies 1.74 eV higher.", "Some polarisation reaches 1 per μm at 1.38 eV, and at 1.55 eV all of them do, a spread of 0.17 eV. The first polarisation lies at 27° from a and the last along b, 90° apart.", "Up to 8 eV, the mean ε₂, smoothed by 0.1 eV, has 5 peaks, of which the lowest in energy and the most prominent are 1.7 at 1.7 eV, 5.2 at 3.6 eV, 3.7 at 4.5 eV and 3.6 at 6.9 eV.", "Light of 589 nm lies above the direct gap, so the index there is the real part of a complex one, which we haven't tested and which can change fast with the wavelength. The mean index rises by 0.2272 from 656 to 486 nm, for an Abbe number of 5.3, which doesn't count, since the crystal absorbs at or near those wavelengths.", "Sunlight (AM1.5G) offers 39.6 mA/cm² above the band gap of 1.21 eV, of which a film 500 nm thick on a mirror, with no reflection at its front, absorbs 31.3 by direct transitions. With only the radiative loss of a perfect absorber with that gap, a film's efficiency would be 26.2%. That is as uncertain as the absorption near the edge.", "The shift exceeds the gap that it corrects, so the strength of the absorption near the edge is uncertain. Where that absorption is strong, the index is uncertain too, even at long wavelengths. In a magnet one shift for all transitions is crude, and those within an ion's own shell, which colour many such crystals, are missing."]}, "run_times": {"this_property": ["HSE06 single point with band energies (16 atoms, 18 k-points, bands at 8 k-points, spin-polarised): 27 s on 16 vCPUs (Intel Xeon).", "r²SCAN+rVV10 single point with independent-particle optics (16 atoms, 90 k-points, 177 bands, k·p interpolation between the k-points, spin-polarised): 2.4 min on 16 vCPUs (Intel Xeon).", "r²SCAN+rVV10 single point with independent-particle optics (16 atoms, 90 k-points, 1 k-point for the optics, 46 empty bands, spin-polarised): 28 s on 16 vCPUs (AMD EPYC).", "Together these used 53 vCPU-minutes."]}}